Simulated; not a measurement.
{"formula": "Li2CuPuCl8", "space_group": "P-1", "property": "electric field gradients and quadrupole couplings", "method": {"name": "r²SCAN+U+rVV10 (U = 3 eV on Cu)", "program": "dft", "known_error": "In our tests on 74 crystals, none a known magnet or with a U, 83 quadrupole couplings lay typically 10% from the measured ones, but small ones can be far off, and in four salts with nearly degenerate d orbitals Fe's Mössbauer splittings were mostly 1.6 to 3 times too large."}, "notes": ["The gradients are for atoms at rest. Vzz is the tensor's principal value of largest size. A coupling is the size of eQVzz/h, for the isotope's tabulated quadrupole moment Q (Stone, IAEA, INDC(NDS)-0833, 2021). A site's number counts its element's sites in the structure's order.", "Spin–orbit coupling is left out, which can move the gradients at and beside Pu. In our tests it moved some heavy elements' by next to nothing, and Bi's in Bi₂Se₃ by over half.", "The gradients are those of the magnetic state, whose order, uneven filling of the orbitals or slight distortion can give a site a gradient or an asymmetry that the structure's symmetry forbids. Where it makes a site's atoms differ, the largest is given. An NQR line leaves out the hyperfine field of that order, which would split it.", "The remaining notes are on the crystal's structure and ground state.", "A partly filled 5f shell has several states in r²SCAN, and a calculation can end in one that is up to 0.1 eV per atom above the lowest, with another gap and another ranking of the magnetic orders.", "r²SCAN puts the filled 5f levels of plutonium too high and the empty ones too low, so the real gap may be much wider than r²SCAN's, as it was by 1.5 to 2 eV in our tests of three dioxides.", "r²SCAN+U+rVV10 can choose the wrong magnetic order, or give one to a crystal that really has none."], "caution": "The crystal's structure or ground state is in some doubt; see the notes after the results.", "structure": {"cell": {"a": 5.955, "b": 6.261, "c": 7.429, "alpha": 87.39, "beta": 88.36, "gamma": 82.53}, "sites": [["Li", "2i", 0.4814, 0.4779, 0.2313], ["Cu", "1a", 0, 0, 0], ["Pu", "1b", 0, 0, 0.5], ["Cl", "2i", 0.2091, 0.1545, 0.7666], ["Cl", "2i", 0.2552, 0.1676, 0.2619], ["Cl", "2i", 0.2557, 0.6908, 0.0005], ["Cl", "2i", 0.2624, 0.6398, 0.5056]], "relaxed_in": "r²SCAN+U+rVV10 (U = 3 eV on Cu)", "starting_structure": "a calculated one from the Alexandria database"}, "values": {"sites": {"Li": {"Vzz_1e21_V_per_m2": 0.079, "asymmetry": 0.69, "isotope": "7Li", "quadrupole_coupling_size_MHz": 0.077, "highest_NQR_line_MHz": 0.041}, "Cu": {"Vzz_1e21_V_per_m2": -15.1, "asymmetry": 0.05, "Vzz_axis": "at 89° to its shortest bond (to Cl)", "isotope": "63Cu", "quadrupole_coupling_size_MHz": 80.4, "highest_NQR_line_MHz": 40.2}, "Pu": {"Vzz_1e21_V_per_m2": null}, "Cl1": {"Vzz_1e21_V_per_m2": -11.1, "asymmetry": 0.72, "isotope": "35Cl", "quadrupole_coupling_size_MHz": 21.9, "highest_NQR_line_MHz": 11.9}, "Cl2": {"Vzz_1e21_V_per_m2": -5.63, "asymmetry": 0.54, "isotope": "35Cl", "quadrupole_coupling_size_MHz": 11.1, "highest_NQR_line_MHz": 5.83}, "Cl3": {"Vzz_1e21_V_per_m2": 15.5, "asymmetry": 0.32, "isotope": "35Cl", "quadrupole_coupling_size_MHz": 30.7, "highest_NQR_line_MHz": 15.6}, "Cl4": {"Vzz_1e21_V_per_m2": 6.07, "asymmetry": 0.45, "isotope": "35Cl", "quadrupole_coupling_size_MHz": 12.0, "highest_NQR_line_MHz": 6.2}}}, "ground_state": {"method": "r²SCAN+U+rVV10", "program": "dft", "energy_above_hull_meV_per_atom": 61, "magnetic_order": "antiferromagnetic"}, "notes_on_the_results": {"notes": ["In 10²¹ V/m², Vzz comes out as −24.4 (asymmetry 0.71) at Pu. That isn't given as a value, since the f shell may be partly filled, and this calculation can't be relied on for which of its orbitals are filled.", "By Löwdin's projections, Cu's d orbitals hold 9.41 electrons, and dxy + dx²−y² − (dxz + dyz)/2 − dz² is −0.54, with z along the axis of Vzz. These counts move charge from anions to cations, so they compare only between sites with like neighbours, and to about 0.03 electron. A positive imbalance makes Vzz more positive, but uneven p orbitals, which aren't counted, often outweigh it.", "The remaining notes are on the crystal's structure and ground state.", "The ground state's moments on plutonium are the spins alone, without the orbital moments that spin–orbit coupling brings. The real moments on plutonium, and their order, may be quite different, or they may vanish.", "The electrons with a U may settle in several states, and this is the lowest that a search found in this cell."]}, "run_times": {"this_property": ["r²SCAN+U+rVV10 single point with electric field gradients (24 atoms, 72 k-points, spin-polarised): 3.2 min on 16 vCPUs (Intel Xeon).", "r²SCAN+U+rVV10 single point (24 atoms, 72 k-points, spin-polarised): 2.4 min on 16 vCPUs (Intel Xeon).", "Together these used 89 vCPU-minutes."]}}